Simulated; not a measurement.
{"formula": "Ba3In3Sn", "space_group": "C2/m", "property": "relaxed structure and formation energy", "method": {"name": "r²SCAN", "program": "dft", "known_error": "On alloys and other crystals with few anions or none in our tests, it missed measured formation enthalpies by 0.05 eV per atom and volumes by 1.5% on average. Its competing phases and elements may have used any of our builds. Put on one zero, their energies agreed within 0.13 meV per atom in nine of ten, but about one magnetic run in fifty ended in another state."}, "notes": ["A learned potential took the relaxation's first steps, and DFT finished it. No distortion of lower symmetry was looked for, except any that an order of spins or orbitals brings, so the crystal may be unstable against one.", "The values with spin–orbit coupling rest on a further run, with no atom moved. All the others leave it out.", "The hull is built from a list of measured and predicted phases of these elements, in the same method. Most of those were relaxed by a learned potential and then loosely by DFT, which in a few left the potential's cell as it was.", "The states at the Fermi level are averaged over about 0.1 eV.", "A label such as Ba1 counts that element's sites, in the structure's order.", "The formation energy is relative to bcc Ba, tetragonal In and grey Sn.", "Our list of phases has no other structure of this formula, so none was compared.", "r²SCAN puts grey tin, the reference for Sn, about 0.1 eV per atom too far below white tin, the metal (against the real difference in Mehl et al., arXiv:2010.07168). So a metal's formation energy can be about 0.1 eV too high for each Sn atom, as our fit to measured intermetallics also finds, with a wide scatter. That changes its energy above the hull only where elemental Sn is a competing phase."], "structure": {"cell": {"a": 13.447, "b": 4.807, "c": 17.292, "beta": 108.19}, "sites": [["Ba", "4i", 0.0135, 0, 0.3908], ["Ba", "4i", 0.1128, 0, 0.9241], ["Ba", "4i", 0.2382, 0, 0.2341], ["In", "4i", 0.3344, 0, 0.4595], ["In", "4i", 0.4013, 0, 0.9217], ["In", "4i", 0.4803, 0, 0.7699], ["Sn", "4i", 0.2864, 0, 0.6205]], "relaxed_in": "r²SCAN", "before_relaxation": {"source": "a calculated one from the Alexandria database", "space_group": "C2/m", "cell": {"a": 13.38, "b": 4.873, "c": 17.363, "beta": 108.19}, "sites": [["Ba", "4i", 0.0145, 0, 0.389], ["Ba", "4i", 0.1139, 0, 0.9248], ["Ba", "4i", 0.238, 0, 0.2336], ["In", "4i", 0.3389, 0, 0.4602], ["In", "4i", 0.4006, 0, 0.9216], ["In", "4i", 0.4814, 0, 0.7704], ["Sn", "4i", 0.2845, 0, 0.6197]]}}, "values": {"formation_energy_eV_per_atom": -0.608, "energy_above_hull_meV_per_atom": 100, "cohesive_energy_eV_per_atom": 2.97, "band_gap_eV": 0.0, "states_at_fermi_level_per_eV_per_atom": 0.53, "unenhanced_sommerfeld_coefficient_mJ_per_K2_per_mol_of_atoms": 1.24, "density_g_per_cm3": 5.47, "volume_Å3_per_atom": 37.92, "magnetic_order": "none", "formation_energy_with_spin_orbit_eV_per_atom": -0.612, "band_gap_with_spin_orbit_eV": 0.0, "states_at_fermi_level_with_spin_orbit_per_eV_per_atom": 0.53, "dimensions_of_bonding": 3, "is_polar": false, "nearest_neighbours_Å": {"In–Sn": 2.99, "In–In": 3.12, "Ba–Sn": 3.57, "Ba–In": 3.62}, "neighbours": {"Ba1": "7 In at 3.65 to 4.10 Å, 3 Sn (2 at 3.66 and 1 at 3.98 Å) and 4 Ba (1 at 3.90, 2 at 4.53 and 1 at 4.65 Å) [1 more Sn at 4.49 Å]", "Ba2": "7 In at 3.62 to 3.89 Å and 6 Ba at 4.50 to 4.66 Å", "Ba3": "2 Sn at 3.57 Å, 6 In at 3.66 to 3.81 Å and 6 Ba at 4.53 to 4.66 Å", "In1": "3 Sn (2 at 2.99 and 1 at 3.05 Å), 6 Ba at 3.65 to 4.10 Å and 2 In at 3.86 Å", "In2": "2 In at 3.12 and 3.14 Å (108° apart) and 7 Ba at 3.64 to 3.89 Å", "In3": "1 Sn at 3.04 Å, 1 In at 3.12 Å (Sn–In–In 107°) and 7 Ba at 3.62 to 3.81 Å", "Sn": "4 In (2 at 2.99, 1 at 3.04 and 1 at 3.05 Å) and 5 Ba (2 at 3.57, 2 at 3.66 and 1 at 3.98 Å) [1 more Ba at 4.49 Å]"}, "lowest_mixture_of_other_formulas": [{"formula": "BaIn2", "space_group": "Imma", "share_of_atoms": 0.643, "formation_energy_eV_per_atom": -0.655, "structure_is_from": "the Materials Project"}, {"formula": "Ba3Sn2", "space_group": "P4_32_12", "share_of_atoms": 0.357, "formation_energy_eV_per_atom": -0.802, "structure_is_from": "the Materials Project"}], "energy_above_that_mixture_meV_per_atom": 100}, "notes_on_the_results": {"notes": ["No moments survive from a start with parallel spins."]}, "run_times": {"relaxation_and_ground_state": ["The learned potential PET-MAD, first guess at the structure, which DFT may not use (14 atoms): 12 s on 4 vCPUs (AMD EPYC).", "r²SCAN single point (14 atoms, 25 k-points, spin-polarised): 66 s on 4 vCPUs (Intel Xeon).", "r²SCAN single point, 2 runs (14 atoms, 80 k-points, light settings): 12 s and 20 s (spin-polarised) on 16 vCPUs (Intel Xeon).", "r²SCAN relaxation, 2 runs (14 atoms): 18 s (200 k-points, 4 steps) and 53 s (108 k-points, 9 steps) on 16 vCPUs.", "r²SCAN single point with band energies (14 atoms, 108 k-points, bands at 144 k-points): 54 s on 16 vCPUs (Intel Xeon).", "r²SCAN single point with density of states (14 atoms, 54 k-points, 432-point k-mesh for the density of states): 27 s on 16 vCPUs (Intel Xeon).", "r²SCAN+SOC single point with density of states (14 atoms, 54 k-points, 432-point k-mesh for the density of states): 96 s on 16 vCPUs (Intel Xeon).", "Together these used 80 vCPU-minutes."]}}